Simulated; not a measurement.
{"material": "amorphous Si₈₉Al₁₁ oxynitride with 10% N", "family": "silicate glasses and oxynitrides", "design": {"base": "Si", "second": "Al", "second_percent": 11, "third": null, "third_percent": 0, "fourth": null, "fourth_percent": 0, "nitrogen": 10}, "nominal_atomic_percent": {"Al": 3.86, "N": 6.49, "O": 58.45, "Si": 31.2}, "method": "One cell of this glass, which learned potentials quenched from the melt and DFT then relaxed. One cell's values scatter about the glass's. Springs kept the hot anions from pairing. So fast a quench leaves more disorder than a real glass has, and the composition may really crystallise or unmix. VASP then calculated the cells in r²SCAN+rVV10 at one k-point, without spin. A cell counts as relaxed if no force is over 0.15 eV/Å. A learned potential proposes how the ions follow a strain or a field, and directions in which it slides are pinned. That can leave one cell's modulus a fifth too high. The moduli are Voigt's averages, an upper bound. Neighbours are counted within 1.32 times the cation's usual distance to its three nearest anions, and their means are over the cations. The mean bond length averages each kind of bond's median. The formation energy is from the elements' crystals and molecules, whose runs had their own cutoff and k-meshes, with no correction. The electrons' responses are plain r²SCAN's. The spectrum is of independent electrons on a finer mesh, with the empty bands raised by HSE06's shift. Tauc's line is fitted where α is 30,000 to 200,000 per cm, and no gap is given where it ends well below the cells' lowest transitions. The index is at 633 nm, from ε∞ in a finite field, with that spectrum's dispersion.", "check_against_measurements": {"summary": "Against measurements on dense films and bulk glasses of oxides and oxynitrides, this method's mean error, and its root-mean-square error in a change, were: density 1% low and 5% (45 cases); Young's modulus 18% low and 21% (29 cases); index 1% high and 3% (34 cases); dielectric constant κ 3% low and 37% (76 cases); Tauc gap 13% low and 23% (31 cases, and 1 with no value). Over amorphous materials of all sorts, they were 1% high and 2% for 50 bond lengths, and 1% high and 13% for 53 coordination numbers. No formation energy or thermal conductivity was compared.", "properties": {"density": {"bar": "met", "least_change_taken_as_resolved": "12%"}, "Young's modulus": {"bar": "missed, with an error in a change of 21% (23% among films), against a bar of 11% and 64% for predicting no change", "least_change_taken_as_resolved": "26%"}, "refractive index": {"bar": "missed, with an error in a change of 4.1% among films, against a bar of 3.5% and 19% for predicting no change", "least_change_taken_as_resolved": "7%"}, "dielectric constant κ": {"bar": "missed, with an error in a change of 37% (45% among films), against a bar of 15% and 90% for predicting no change", "least_change_taken_as_resolved": "57%"}, "Tauc gap": {"bar": "missed, with an error in a change of 23%, against a bar of 9% and 39% for predicting no change", "least_change_taken_as_resolved": "26%"}, "mean bond length": {"bar": "missed, with an error in a change of 2.7% among films, against a bar of 2% and 22% for predicting no change", "least_change_taken_as_resolved": "4%"}, "mean coordination number": {"bar": "missed, with an error in a change of 13% (15% among films), against a bar of 10% and 69% for predicting no change", "least_change_taken_as_resolved": "17%"}}}, "atoms_in_the_cell": {"Al": 3, "N": 7, "O": 58, "Si": 32}, "density_g_per_cm3": 2.542, "youngs_modulus_gpa": 107.11, "mean_coordination": 4.0, "mean_bond_length_angstrom": 1.655, "formation_energy_ev_per_atom": -2.706, "bulk_modulus_gpa": 68.371, "shear_modulus_gpa": 43.228, "failures": [], "structure_from_the_learned_potential": {"cubic_cell_side_angstrom": 10.957, "positions_angstrom": {"Al": [[10.285, 1.542, 6.965], [6.92, 5.466, 1.071], [1.057, 8.938, 5.232]], "N": [[6.557, 0.138, 4.811], [10.015, 2.382, 9.956], [8.133, 5.104, 3.832], [7.871, 8.615, 5.434], [1.813, 10.622, 4.557], [6.999, 6.987, 2.273], [9.341, 2.712, 3.45]], "O": [[2.982, 10.568, 8.604], [0.872, 7.17, 5.38], [4.896, 0.299, 2.425], [3.795, 10.525, 10.919], [9.632, 5.178, 9.095], [5.982, 6.279, 5.373], [6.524, 10.473, 7.59], [10.134, 7.855, 9.61], [8.823, 9.457, 7.946], [9.987, 10.627, 10.427], [7.823, 0.507, 9.635], [5.242, 8.353, 6.703], [3.076, 7.026, 10.799], [10.265, 3.22, 7.48], [5.528, 8.44, 4.119], [0.3, 0.814, 8.185], [6.946, 8.954, 9.743], [7.814, 6.992, 8.329], [1.507, 3.197, 8.961], [1.067, 5.495, 10.178], [1.608, 1.049, 10.409], [7.875, 3.999, 1.286], [4.745, 1.833, 4.525], [8.635, 1.43, 1.106], [0.675, 8.886, 3.276], [6.786, 2.056, 2.798], [7.562, 6.439, 10.733], [4.23, 5.971, 3.261], [2.244, 2.514, 4.391], [3.271, 5.155, 8.897], [4.98, 8.839, 1.604], [3.458, 6.779, 5.687], [2.625, 4.945, 1.331], [10.391, 4.875, 5.33], [1.304, 9.382, 10.256], [10.5, 9.399, 5.979], [1.014, 5.46, 7.474], [7.372, 9.556, 2.798], [8.606, 1.18, 6.872], [2.513, 10.144, 1.972], [2.208, 1.126, 6.641], [0.955, 6.838, 1.544], [9.161, 10.874, 4.103], [5.241, 5.082, 0.952], [5.364, 6.793, 9.393], [3.223, 7.634, 8.273], [8.118, 3.495, 5.827], [4.106, 4.287, 5.228], [10.951, 1.506, 5.232], [0.227, 0.639, 2.681], [4.422, 10.947, 6.383], [10.309, 8.789, 1.059], [7.851, 3.287, 8.453], [2.58, 9.178, 6.446], [9.878, 7.054, 7.076], [6.15, 1.995, 6.861], [9.726, 7.226, 3.078], [4.064, 3.432, 2.701]], "Si": [[9.073, 4.06, 4.65], [2.386, 10.612, 10.097], [6.237, 7.896, 5.485], [9.42, 3.568, 8.811], [9.218, 8.687, 6.582], [9.082, 1.03, 10.552], [3.012, 10.737, 7.041], [1.668, 1.21, 5.137], [7.783, 10.049, 4.3], [3.772, 3.056, 4.229], [1.677, 4.787, 8.821], [1.327, 10.418, 2.996], [5.954, 0.446, 6.408], [6.858, 7.325, 9.62], [8.144, 2.654, 2.111], [5.786, 1.063, 3.558], [0.64, 1.867, 9.369], [10.663, 9.167, 10.485], [6.189, 8.415, 2.606], [4.087, 10.203, 1.515], [0.148, 6.031, 6.214], [4.486, 5.819, 4.857], [9.371, 6.716, 8.715], [3.668, 7.936, 6.777], [8.29, 6.524, 3.191], [7.546, 10.122, 8.757], [4.089, 4.895, 2.014], [3.786, 6.62, 9.397], [10.894, 7.866, 2.207], [7.675, 2.512, 7.014], [1.901, 6.087, 0.479], [10.069, 1.215, 3.768]]}}, "structure_relaxed_by_dft": {"cubic_cell_side_angstrom": 10.943, "positions_angstrom": {"Al": [[10.266, 1.53, 6.95], [6.907, 5.453, 1.057], [1.062, 8.931, 5.225]], "N": [[6.553, 0.138, 4.799], [10.004, 2.375, 9.948], [8.132, 5.078, 3.798], [7.867, 8.608, 5.434], [1.816, 10.627, 4.551], [6.998, 6.967, 2.259], [9.336, 2.705, 3.439]], "O": [[2.969, 10.539, 8.582], [0.876, 7.166, 5.373], [4.906, 0.297, 2.399], [3.797, 10.493, 10.893], [9.614, 5.17, 9.076], [5.987, 6.266, 5.375], [6.512, 10.464, 7.578], [10.115, 7.841, 9.606], [8.817, 9.451, 7.946], [9.979, 10.617, 10.416], [7.81, 0.516, 9.63], [5.233, 8.34, 6.702], [3.057, 7.024, 10.799], [10.25, 3.205, 7.467], [5.529, 8.424, 4.11], [0.292, 0.803, 8.173], [6.94, 8.951, 9.733], [7.793, 6.987, 8.301], [1.506, 3.188, 8.949], [1.055, 5.482, 10.17], [1.61, 1.035, 10.398], [7.859, 3.988, 1.261], [4.72, 1.809, 4.512], [8.627, 1.421, 1.119], [0.691, 8.878, 3.281], [6.776, 2.067, 2.802], [7.553, 6.428, 10.704], [4.229, 5.962, 3.26], [2.228, 2.539, 4.393], [3.269, 5.151, 8.896], [4.979, 8.809, 1.596], [3.457, 6.759, 5.687], [2.609, 4.941, 1.343], [10.377, 4.87, 5.327], [1.304, 9.355, 10.252], [10.501, 9.398, 5.985], [1.015, 5.448, 7.467], [7.369, 9.539, 2.791], [8.586, 1.178, 6.85], [2.526, 10.12, 1.974], [2.207, 1.144, 6.64], [0.93, 6.826, 1.554], [9.164, 10.849, 4.093], [5.227, 5.079, 0.937], [5.345, 6.805, 9.382], [3.194, 7.631, 8.264], [8.104, 3.5, 5.816], [4.115, 4.274, 5.228], [10.93, 1.506, 5.226], [0.233, 0.637, 2.661], [4.415, 10.929, 6.364], [10.287, 8.787, 1.071], [7.838, 3.28, 8.443], [2.574, 9.168, 6.422], [9.868, 7.049, 7.071], [6.131, 2.0, 6.843], [9.702, 7.253, 3.119], [4.067, 3.427, 2.699]], "Si": [[9.068, 4.049, 4.637], [2.386, 10.584, 10.078], [6.233, 7.889, 5.484], [9.408, 3.558, 8.803], [9.214, 8.684, 6.579], [9.072, 1.031, 10.548], [3.006, 10.729, 7.022], [1.664, 1.228, 5.135], [7.781, 10.032, 4.294], [3.766, 3.051, 4.226], [1.677, 4.778, 8.815], [1.339, 10.411, 2.992], [5.944, 0.449, 6.39], [6.842, 7.323, 9.6], [8.133, 2.657, 2.109], [5.778, 1.058, 3.547], [0.641, 1.858, 9.361], [10.644, 9.154, 10.478], [6.192, 8.393, 2.596], [4.095, 10.176, 1.502], [0.152, 6.027, 6.21], [4.491, 5.806, 4.857], [9.348, 6.707, 8.706], [3.657, 7.928, 6.77], [8.283, 6.509, 3.183], [7.534, 10.12, 8.747], [4.082, 4.888, 2.009], [3.767, 6.623, 9.392], [10.872, 7.866, 2.224], [7.657, 2.515, 7.0], [1.882, 6.079, 0.489], [10.061, 1.208, 3.754]]}}, "run_times": ["melt and quench on the learned potential PET-MAD-S 1.6 (with VASP's single points, to correct its pressure), 6 runs (97 to 100 atoms): 5,489 to 6,370 s each on 4 vCPUs (AMD EPYC).", "r²SCAN+rVV10 relaxation in VASP, 6 runs (97 to 100 atoms): 258 to 572 s each on 16 vCPUs (AMD EPYC).", "r²SCAN response to a field in VASP, 4 runs (97 to 100 atoms): 805 to 2,055 s each on 16 vCPUs (AMD EPYC, Intel Xeon).", "r²SCAN response to a field in VASP (again, by damped steps, as the Born charges had missed their sum rule), 3 runs (97 to 100 atoms): 1,116 to 1,960 s each on 16 vCPUs (AMD EPYC, Intel Xeon).", "r²SCAN+rVV10 force constants in VASP, 4 runs (97 to 100 atoms): 421 to 723 s each on 16 vCPUs (AMD EPYC).", "r²SCAN+rVV10 elastic constants in VASP, 6 runs (97 to 100 atoms): 551 to 983 s each on 16 vCPUs (AMD EPYC).", "HSE06 levels in VASP, 4 runs (97 to 100 atoms): 91 to 182 s each on 16 vCPUs (AMD EPYC).", "r²SCAN optical spectrum in VASP, 4 runs (97 to 100 atoms): 405 to 739 s each on 16 vCPUs (AMD EPYC, Intel Xeon)."]}